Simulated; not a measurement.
{"formula": "CsLaTeCl2", "space_group": "Cmcm", "property": "band gap", "method": {"name": "HSE06, without phonons or spin–orbit coupling, but for the values that name the coupling", "program": "dft", "known_error": "In our tests on 150 semiconductors to which it gave 1 to 4 eV, HSE06 missed the measured gap by 0.3 eV on average, and was up to about 1 eV too narrow in ionic ones."}, "notes": ["The change that spin–orbit coupling makes to the gap is from HSE06 made self-consistent with it.", "In our tests on 16 gaps under 4 eV, HSE06 with the coupling was 0.2 eV narrower than measured on average, and it can be 1 eV narrower in an ionic crystal.", "Coordinates of k are in the reciprocal axes of the conventional cell."], "structure": {"cell": {"a": 4.61, "b": 18.206, "c": 9.234}, "sites": [["Cs", "4c", 0, 0.2805, 0.25], ["La", "4a", 0, 0, 0], ["Te", "4c", 0, 0.5051, 0.25], ["Cl", "8f", 0, 0.1505, 0.514]], "relaxed_in": "r²SCAN+rVV10", "starting_structure": "a calculated one from the Alexandria database"}, "values": {"band_gap_eV": 1.86, "gap_type": "indirect, but nearly direct", "valence_top_at": "zone-boundary point k = (0.5, 0.5, 0)", "conduction_bottom_at": "zone-boundary point k = (0, 1, 0)", "least_direct_gap_eV": 1.88, "least_direct_gap_at": "Γ", "band_gap_with_spin_orbit_eV": 1.58, "gap_type_with_spin_orbit": "direct, or nearly so", "least_direct_gap_with_spin_orbit_eV": 1.58}, "ground_state": {"method": "r²SCAN+rVV10", "program": "dft", "energy_above_hull_meV_per_atom": 80, "band_gap_eV": 1.54, "band_gap_with_spin_orbit_eV": 1.34, "magnetic_order": "none"}, "run_times": {"this_property": ["HSE06 single point with band energies, 2 runs (10 atoms): 14 s (10 k-points, bands at 2 k-points) and 21 s (36 k-points, bands at 4 k-points) on 16 vCPUs (Intel Xeon).", "HSE06+SOC single point with band energies (10 atoms, 10 k-points, bands at 2 k-points): 53 s on 16 vCPUs (Intel Xeon).", "Together these used 23 vCPU-minutes."]}}